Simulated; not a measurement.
{"formula": "SrMoN3", "space_group": "P1", "property": "point defect", "of": {"defect": "Sr vacancy", "site": ["Sr", "1a", 0.0637, 0.5366, 0.4672]}, "method": {"name": "HSE06 supercell at one k-point, with the atoms held where r²SCAN left them after a search in PBEsol, and corrected for its size", "program": "VASP 6.6.1, with our DFT code for the band gap and the permittivities, and pydefect 0.10.1 for the correction"}, "notes": ["Each charge's spin was chosen at a k-point that splits degenerate levels, and in PBEsol unless another came close there, so a higher one may be the true one."], "caution": "Some of these results are doubtful; see the notes after them.", "values": {"host_band_gap_eV": 1.42, "stable_charges": [0, -1, -2], "further_charges_may_be_stable": true, "transition_levels": [{"charges": "0/-1", "above_valence_band_eV": 0.6, "below_conduction_band_eV": 0.82}, {"charges": "-1/-2", "above_valence_band_eV": 1.16, "below_conduction_band_eV": 0.26}]}, "structure": {"cell": {"a": 3.665, "b": 6.319, "c": 6.616, "alpha": 109.94, "beta": 96.42, "gamma": 90.7}, "sites": [["Sr", "1a", 0, 0, 0], ["Sr", "1a", 0.0637, 0.5366, 0.4672], ["Mo", "1a", 0.4763, 0.5125, 0.984], ["Mo", "1a", 0.5392, 0.037, 0.4802], ["N", "1a", 0.0642, 0.1056, 0.4229], ["N", "1a", 0.5127, 0.337, 0.1422], ["N", "1a", 0.5221, 0.8096, 0.1673], ["N", "1a", 0.5531, 0.8701, 0.6455], ["N", "1a", 0.6517, 0.3822, 0.6819], ["N", "1a", 0.9462, 0.4907, 0.8427]], "relaxed_in": "r²SCAN", "starting_structure": "a calculated one from the Alexandria database"}, "ground_state": {"method": "r²SCAN", "program": "our DFT code", "energy_above_hull_meV_per_atom": 54, "magnetic_order": "none"}, "notes_on_the_results": {"notes": ["Charges from +2 to −2 were calculated, in a supercell of 60 atoms whose images lie 9.7 Å apart. There, at one mean-value k-point, away from Γ, VASP relaxed 14 defect structures with PBEsol, and then, with r²SCAN, the best at each charge that the defect held. A relaxation stops, often at its first step in the second functional, once it is predicted to gain under 4 meV more in the first or 8 meV in the second, and that gain is counted. One that runs out of steps may have up to 50 meV left. The size correction (after Kumagai and Oba) uses a static permittivity of 13 to 22 by axis. Of two sites it is on the one that is lowest at a charge of 0, by 0.10 eV in PBEsol. Its other charges were started only there, and on another site its levels may differ.", "VASP then ran HSE06 on three of the defect's structures and on the perfect cell, with the atoms held. Those are the states that were stable in r²SCAN or might become so, and the hybrid hasn't tested any other charge. The valence-band top is the perfect cell's highest level, moved by r²SCAN's step from its k-point to the true top, and the gap of 1.4 eV is HSE06's by our DFT code.", "As the Fermi level rises through the gap, the defect's charge goes from 0 to −1, then −2. (0/−1) lies 0.60 eV above the valence-band top and 0.82 eV below the conduction-band bottom. (−1/−2) lies 1.16 eV above the valence-band top and 0.26 eV below the conduction-band bottom. No positive state was found to be stable in the gap.", "Counting from the valence-band top, the study from r²SCAN's energies, in the same gap, has (0/−1) not settled; (−1/−2) at 1.03 eV.", "At a charge of 0, with two unpaired electrons and 59% of the atoms' spin on four N, its 8 nearest N (at first 2.58 to 2.87 Å away) move by 0.1 to 0.3 Å outwards. At a charge of −1, with one unpaired electron and 66% of the atoms' spin on two N, its 8 nearest N (at first 2.58 to 2.87 Å away) move by up to 0.3 Å outwards. At a charge of −2, its 8 nearest N (at first 2.58 to 2.87 Å away) move by up to 0.3 Å outwards.", "At a charge of 0, HSE06 leaves a force of 1.9 eV/Å, net of any in the perfect cell, on an atom, so that state might gain up to some tenths of an eV by relaxing.", "That near the conduction-band bottom, and at so high a charge, (−1/−2) may not lie in the gap at all, given the error of the correction for the cell's size.", "The study in r²SCAN has these doubts, which the hybrid hasn't tested. Two or more of the vacancy's holes can bond the anions around it in many ways, and the search began from few of those. In our tests on cations' vacancies a wider one lowered some states by over 1 eV, and changed the stable charges of 25 of 38, mostly by adding a positive one low in the gap. So at the charges that hold that many holes the energy may be too high, and a stable charge or a level may be missing or wrong.", "The remaining notes are on the crystal's structure and ground state.", "Learned potentials relaxed some other structures of this formula and put them higher, and DFT didn't calculate them, so one may still be lower.", "At its size, the gap in r²SCAN is typically 20 to 40% too narrow, by our tests, and can be under half the real one."], "on_the_method": {"known_error": "This sort of defect wasn't checked systematically, but donors' levels deeper than 0.1 eV were 0.3 eV from measured ones on average, and anion vacancies' 0.5 eV."}}, "run_times": {"this_property": ["Our DFT code, r²SCAN single point (10 atoms, 60 k-points): 8 s on 4 vCPUs (AMD EPYC).", "Our DFT code, HSE06 single point with band energies (10 atoms, 128 k-points, bands at 4 k-points): 2.5 min on 16 vCPUs (AMD EPYC).", "Our DFT code, r²SCAN single point with band energies (10 atoms, 128 k-points, bands at 4 k-points): 14 s on 4 vCPUs (AMD EPYC).", "Our DFT code, r²SCAN DFPT Γ-point phonons, permittivity and Born charges with their ground state (10 atoms, 180 k-points, further k-points of its own for the field's response): 71 s on 16 vCPUs (AMD EPYC).", "pydefect, finite-size charge corrections, 14 runs: 1 to 3 s each on 4 vCPUs, summing to 28 s.", "Its runs, timed or not, include those on the perfect crystal, and the semilocal search for the defect's structures."]}}